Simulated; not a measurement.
{"formula": "BaSrAuGeSi2", "space_group": "Fmmm", "property": "plasma frequency and Fermi velocity", "method": {"name": "r²SCAN", "program": "The DFT code and BoltzTraP2 26.3.1", "known_error": "In our tests on 28 metals, its plasma frequencies missed the measured ones by 13% in the median and were mostly too high, most of all in the magnets Fe and FeSn, at 1.7 and 2.6 times the measured."}, "notes": ["BoltzTraP2 interpolated the bands from 320 irreducible k-points. The sums over the Fermi surface are at 300 K, without spin–orbit coupling. The plasma frequency is Drude's, unscreened. All electrons are taken to have one mean free path λ, which isn't calculated. Correlations that make electrons heavier are left out."], "values": {"plasma_frequency_eV": 1.6, "rms_fermi_velocity_1e5_m_per_s": 4.56, "resistivity_times_mean_free_path_1e-16_ohm_m2": 88.6, "lowest_plasma_frequency_eV": 1.22, "highest_plasma_frequency_eV": 1.85, "resistivity_times_mean_free_path_along_best_axis_1e-16_ohm_m2": 69.7, "resistivity_times_mean_free_path_along_worst_axis_1e-16_ohm_m2": 157}, "structure": {"cell": {"a": 8.54, "b": 9.741, "c": 14.719}, "sites": [["Ba", "8h", 0, 0.2459, 0], ["Sr", "8f", 0.25, 0.25, 0.25], ["Au", "8i", 0, 0, 0.3367], ["Ge", "8i", 0, 0, 0.1639], ["Si", "16n", 0.2489, 0, 0.0814]], "relaxed_in": "r²SCAN", "starting_structure": "a calculated one from the Open Quantum Materials Database"}, "ground_state": {"method": "r²SCAN", "program": "dft", "energy_above_hull_meV_per_atom": 17, "magnetic_order": "none"}, "notes_on_the_results": {"notes": ["The plasma frequency is 1.85 eV along a, 1.67 along c and 1.22 along b, with a root mean square of 1.60. On their own k-mesh, these sums have 0.12 states per eV and atom at the Fermi level.", "The resistivity times λ is 69.7 × 10⁻¹⁶ Ω m² along a, 76.1 along c and 157 along b, with a harmonic mean of 88.6."]}, "run_times": {"this_property": ["r²SCAN single point with band energies, 5 runs (12 atoms, 144 k-points): from 8 s (bands at 48 k-points) to 22 s (bands at 320 k-points) on 16 vCPUs (AMD EPYC), summing to 87 s.", "BoltzTraP2, band interpolation and Boltzmann transport, 3 runs (12 atoms, 5 bands): from 3 s (48 irreducible k-points) to 4 s (320 irreducible k-points) on 4 vCPUs (AMD EPYC), summing to 10 s.", "Together these used 24 vCPU-minutes."]}}